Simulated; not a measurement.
{"formula": "TaNbAl6", "space_group": "P4/mmm", "property": "orbital make-up of the electronic states", "method": {"name": "r²SCAN, with Löwdin's projections of the states", "program": "our DFT code", "known_error": "In our tests on 61 crystals, our DFT code and VASP agreed within 0.05 eV on a centre and 1 point on a share nine times in ten, but another choice of orbitals often changes a share by 10 to 60% of itself, and typically moves a centre by 0.1 eV, or by 0.3 for an early metal's d and 0.7 for a metal's p."}, "notes": ["Our DFT code projects the states on free atoms' orbitals, made orthogonal by Löwdin's method, and our own script averages over energy, so counts and shares are approximate.", "A shell's centre is the mean energy of the middle 80% of its filled states, over all its element's atoms, and its marks are the means around their 10% and 90% points. Its count includes its share of the bonds, so a formally empty shell has one too.", "Energies are from the Fermi level, and states are counted down to −17 eV. A shell may have gaps between its marks, so its centre is a mean and needn't be a level. Weight in a distant band can pull a mark far out, and the centre too.", "Densities of states are of both spins, and are converged to about 5%, except beside narrow peaks and in dips. Those at the Fermi level are averaged over about 0.1 eV, so beside a steep edge they take in its tail.", "The rest of the states lies in shells that aren't named, such as most elements' outer s, or in no orbital, as between the atoms. Most metals' empty p shells aren't projected on, so their neighbours' counts and shares take in part of that weight.", "These states are calculated without spin–orbit coupling, which would split Ta 5d."], "structure": {"cell": {"a": 3.835, "c": 8.542}, "sites": [["Ta", "1a", 0, 0, 0], ["Nb", "1d", 0.5, 0.5, 0.5], ["Al", "1b", 0, 0, 0.5], ["Al", "1c", 0.5, 0.5, 0], ["Al", "4i", 0, 0.5, 0.2491]], "relaxed_in": "r²SCAN", "starting_structure": "a calculated one from the Materials Project"}, "values": {"filled_shells": {"Ta 5d": {"electrons_per_atom": 4.5, "centre_eV": -2.36, "lower_mark_eV": -5.6, "upper_mark_eV": -0.6}, "Nb 4d": {"electrons_per_atom": 4.8, "centre_eV": -2.27, "lower_mark_eV": -5.4, "upper_mark_eV": -0.6}, "Al 3p": {"electrons_per_atom": 2.1, "centre_eV": -4.02, "lower_mark_eV": -8.2, "upper_mark_eV": -1.4}}, "states_at_the_fermi_level_per_eV_per_atom": 0.14, "mean_states_per_eV_per_atom_in_ranges_from_the_fermi_level": {"−1.5 to 0 eV": 0.41, "−0.3 to 0 eV": 0.23, "0 to 0.3 eV": 0.062, "0 to 1.5 eV": 0.32}, "shares_at_the_fermi_level_percent": {"Nb 4d": 44, "Ta 5d": 39, "Al 3p": 12, "the rest": 5}, "states_at_the_fermi_level_per_eV_per_atom_of_its_element": {"Ta 5d": 0.45, "Nb 4d": 0.5, "Al 3p": 0.024}}, "ground_state": {"method": "r²SCAN", "program": "our DFT code", "energy_above_hull_meV_per_atom": 0, "magnetic_order": "none"}, "notes_on_the_results": {"notes": ["Within 1.5 eV of the Fermi level the density of states, per eV and atom and averaged over about 0.1 eV, is highest (0.80) at −1.40 eV. Within 1.5 eV of the Fermi level it is lowest (0.055) at +0.20 eV."]}, "run_times": {"this_property": ["Our DFT code, r²SCAN single point with density of states (8 atoms, 324 k-points, 2,312-point k-mesh for the density of states): 21 s on 4 vCPUs (AMD EPYC)."]}}